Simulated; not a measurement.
{"formula": "ZrB2", "space_group": "P6/mmm", "property": "relaxed structure and formation energy", "method": {"name": "r²SCAN", "program": "dft", "known_error": "On alloys and other crystals with few anions or none in our tests, it missed measured formation enthalpies by 0.05 eV per atom and volumes by 1.5% on average."}, "notes": ["A learned potential took the relaxation's first steps, and DFT finished it. No distortion of lower symmetry was looked for, except any that an order of spins or orbitals brings, so the crystal may be unstable against one.", "The hull is built from a list of measured and predicted phases of these elements, in the same method. Most of those were relaxed by a learned potential and then loosely by DFT, which in a few left the potential's cell as it was.", "In our tests the cohesive energies of 22 transition metals missed by 0.4 eV per atom on average, and a compound carries its elements' errors in proportion.", "The states at the Fermi level are averaged over about 0.1 eV.", "Our list of phases has no other structure of this formula, so none was compared."], "values": {"formation_energy_eV_per_atom": -1.063, "energy_above_hull_meV_per_atom": 0, "cohesive_energy_eV_per_atom": 7.09, "band_gap_eV": 0.0, "states_at_fermi_level_per_eV_per_atom": 0.09, "unenhanced_sommerfeld_coefficient_mJ_per_K2_per_mol_of_atoms": 0.22, "density_g_per_cm3": 6.07, "volume_Å3_per_atom": 10.28, "magnetic_order": "none", "dimensions_of_bonding": 3, "is_polar": false, "nearest_neighbours_Å": {"B–B": 1.83, "Zr–B": 2.55}, "neighbours": {"Zr": "12 B at 2.55 Å and 8 Zr (6 at 3.17 and 2 at 3.55 Å)", "B": "3 B at 1.83 Å and 6 Zr at 2.55 Å"}, "lowest_mixture_of_other_formulas": [{"formula": "Zr2B3", "space_group": "Cmcm", "share_of_atoms": 0.794, "formation_energy_eV_per_atom": -0.929, "structure_is_from": "OQMD"}, {"formula": "ZrB12", "space_group": "Fm-3m", "share_of_atoms": 0.206, "formation_energy_eV_per_atom": -0.228, "structure_is_from": "the Materials Project"}], "energy_above_that_mixture_meV_per_atom": -279}, "measured": ["Measured at an unlisted temperature: a = 3.165 Å and c = 3.520 Å (Inorganic Materials (USSR) 8, 669, 1972; COD 1510856). The relaxed volume is 1.1% larger.", "The measured enthalpy of formation is −1.116 eV per atom, at 298 K, by oxygen bomb calorimetry, taken here to be of the form with space group P6/mmm (quoted by Colinet and Tedenac, Crystals, 2015).", "The measured bulk modulus is 240.1 GPa, at 300 K, from the elastic constants, on a single crystal (Okamoto et al., Acta Materialia, 2010).", "The measured isotropic shear modulus is 231.7 GPa, at 300 K, from the elastic constants, on a single crystal (Okamoto et al., Acta Materialia, 2010).", "The measured isotropic Young's modulus is 526 GPa, at 300 K, from the elastic constants, on a single crystal (Okamoto et al., Acta Materialia, 2010).", "The measured isotropic Poisson's ratio is 0.135, at 300 K, from the elastic constants, on a single crystal (Okamoto et al., Acta Materialia, 2010).", "The measured hardness is 22.1 GPa, a Vickers hardness, under 0.29 N (quoted by Akopov, thesis, 2018).", "The measured Debye temperature is 910 K (quoted by Maździarz et al., Materials, 2020).", "The measured melting point is 3518 K (quoted by Maździarz et al., Materials, 2020).", "The measured linear thermal expansion is 6.93 × 10⁻⁶/K, along c, from 300 to 1,073 K, by differential dilatometry, on a single crystal (Okamoto et al., Acta Materialia, 2010). Expansion usually quickens as a crystal warms, so a value that takes in higher temperatures tends to lie above the one at 300 K.", "The measured linear thermal expansion is 6.66 × 10⁻⁶/K, in the basal plane, from 300 to 1,073 K, by differential dilatometry, on a single crystal (Okamoto et al., Acta Materialia, 2010). Expansion usually quickens as a crystal warms, so a value that takes in higher temperatures tends to lie above the one at 300 K.", "The measured quadrupole coupling of its Zr atoms is 18.47 MHz, for ⁹¹Zr, at room temperature, by nuclear magnetic resonance, on a powder (Bastow et al., Solid State Nuclear Magnetic Resonance, 2026).", "The measured binding energy of the core level of its Zr atoms is 178.9 eV, for the 3d5/2 line, counted from the Fermi level, by x-ray photoemission, on an epitaxial film (Magnuson et al., arXiv:1801.08663, 2018).", "The measured elastic constants are C₁₁ = 567.8 GPa, C₁₂ = 56.9 GPa, C₁₃ = 120.5 GPa, C₃₃ = 436 GPa, C₄₄ = 247.5 GPa and C₆₆ = 255.4 GPa, at 300 K, from the crystal's resonance frequencies (Okamoto et al., Acta Materialia, 2010).", "A measured enthalpy of formation is usually for about 298 K, and from the elements in their standard states. It includes zero-point motion and the heat that the compound and its elements take up from 0 K, which a calculated formation energy leaves out.", "Measured: Sommerfeld coefficient 0.31 mJ/(K²·mol of atoms).", "Measured: cohesive energy 484.15 kcal/mol, or 6.9983 eV per atom (derived from formation enthalpy at 298 K).", "Measured: cohesive energy 484.15 kcal/mol, or 6.9983 eV per atom (derived from the formation enthalpy).", "Measured: cohesive energy 7.11 eV per atom (hexagonal, atomization energy from thermochemical data at 298 K).", "Measured: density 6.1 g/cm³ (pore-free).", "Measured: density 6.09 g/cm³ (X-ray density).", "Measured: density 6.085 g/cm³.", "Measured: formation enthalpy -76 kcal/mol.", "Measured: formation enthalpy -322.59 kJ/mol (298 K).", "Measured: formation enthalpy -322.6 kJ/mol, or -1.115 eV/atom (C32, 298 K).", "Measured: volume 10.18 Å³/atom (diffraction)."], "structure": {"cell": {"a": 3.168, "c": 3.551}, "sites": [["Zr", "1a", 0, 0, 0], ["B", "2d", "1/3", "2/3", 0.5]], "relaxed_in": "r²SCAN", "before_relaxation": {"source": "a measured one from the Crystallography Open Database", "space_group": "P6/mmm", "cell": {"a": 3.165, "c": 3.52}, "sites": [["Zr", "1a", 0, 0, 0], ["B", "2d", "1/3", "2/3", 0.5]]}}, "notes_on_the_results": {"notes": ["The formation energy is relative to ω-Zr (lower in r²SCAN than its usual form) and α-rhombohedral B.", "The relaxed crystal is itself among the listed phases, one from the Materials Project, and the Materials Project or the COD lists a sample in its space group.", "No lower state came from starting with parallel spins.", "Its electrons could fill whole bands, but these overlap the next by at least 1.13 eV."]}, "run_times": {"relaxation_and_ground_state": ["r²SCAN single point, 4 runs (3 atoms): from 1 s (1,210 k-points, light settings) to 4 s (1,210 k-points, spin-polarised, light settings) on 4 vCPUs (Intel Xeon), summing to 9 s.", "r²SCAN relaxation, 2 runs (3 atoms): 4 s (1,584 k-points, 4 steps) and 17 s (8,379 k-points, 6 steps) on 4 vCPUs (Intel Xeon).", "r²SCAN single point with band energies (3 atoms, 1,584 k-points, bands at 500 k-points): 3 s on 4 vCPUs (Intel Xeon).", "Together these used 2.2 vCPU-minutes."]}}